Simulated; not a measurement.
{"formula": "Ca2Au3Ga", "space_group": "Fmmm", "property": "relaxed structure and formation energy", "method": {"name": "r²SCAN", "program": "our DFT code", "known_error": "On alloys and other crystals with few anions or none in our tests, it missed measured formation enthalpies by 0.05 eV per atom and volumes by 1.5% on average. Its competing phases and elements may have used any of our builds. Put on one zero, their energies agreed within 0.13 meV per atom in nine of ten, but about one magnetic run in fifty ended in another state."}, "notes": ["A learned potential took the relaxation's first steps, and DFT finished it. No distortion of lower symmetry was looked for, except any that an order of spins or orbitals brings, so the crystal may be unstable against one.", "The values with spin–orbit coupling rest on a further run, with no atom moved. All the others leave it out. In our tests on six compounds, our DFT code and VASP differed by 0.01 eV per atom on average in the coupling's effect on the formation energy.", "The hull is built from a list of measured and predicted phases of these elements, in the same method. Most of those were relaxed by a learned potential and then loosely by DFT, which in a few left the potential's cell as it was.", "In our tests the cohesive energies of 22 transition metals missed by 0.4 eV per atom on average, and a compound carries its elements' errors in proportion.", "The states at the Fermi level are averaged over about 0.1 eV.", "A label such as Ca1 counts that element's sites, in the structure's order.", "The formation energy is relative to fcc Ca, fcc Au and α-Ga."], "structure": {"cell": {"a": 7.228, "b": 9.239, "c": 15.889}, "sites": [["Ca", "8f", 0.25, 0.25, 0.25], ["Ca", "8g", 0.2416, 0, 0], ["Au", "8i", 0, 0, 0.1731], ["Au", "16m", 0, 0.2383, 0.4131], ["Ga", "8i", 0, 0, 0.3331]], "relaxed_in": "r²SCAN", "before_relaxation": {"source": "a calculated one from the Alexandria database", "space_group": "Fmmm", "cell": {"a": 7.288, "b": 9.326, "c": 16.092}, "sites": [["Ca", "8f", 0.25, 0.25, 0.25], ["Ca", "8g", 0.2422, 0, 0], ["Au", "8i", 0, 0, 0.1728], ["Au", "16m", 0, 0.2384, 0.4133], ["Ga", "8i", 0, 0, 0.3329]]}}, "values": {"formation_energy_eV_per_atom": -0.743, "energy_above_hull_meV_per_atom": 26, "cohesive_energy_eV_per_atom": 3.62, "band_gap_eV": 0.0, "states_at_fermi_level_per_eV_per_atom": 0.46, "unenhanced_sommerfeld_coefficient_mJ_per_K2_per_mol_of_atoms": 1.09, "density_g_per_cm3": 9.27, "volume_Å3_per_atom": 22.11, "magnetic_order": "none", "formation_energy_with_spin_orbit_eV_per_atom": -0.754, "band_gap_with_spin_orbit_eV": 0.0, "states_at_fermi_level_with_spin_orbit_per_eV_per_atom": 0.5, "dimensions_of_bonding": 3, "is_polar": false, "nearest_neighbours_Å": {"Au–Ga": 2.54, "Ca–Au": 3.16}, "neighbours": {"Ca1": "8 Au (4 at 3.16 and 4 at 3.18 Å), 4 Ga at 3.22 Å and 2 Ca at 3.61 Å", "Ca2": "10 Au (4 at 3.20, 2 at 3.26 and 4 at 3.29 Å), 2 Ga at 3.24 Å and 2 Ca at 3.49 and 3.74 Å", "Au1": "1 Ga at 2.54 Å, 2 Au at 2.78 Å and 6 Ca (4 at 3.18 and 2 at 3.26 Å)", "Au2": "1 Ga at 2.54 Å, 2 Au at 2.76 and 2.78 Å and 6 Ca (2 at 3.16, 2 at 3.20 and 2 at 3.29 Å)", "Ga": "3 Au at 2.54 Å and 6 Ca (4 at 3.22 and 2 at 3.24 Å)"}, "lowest_mixture_of_other_formulas": [{"formula": "Ca5Au6Ga4", "space_group": "Cm", "share_of_atoms": 0.625, "formation_energy_eV_per_atom": -0.773, "structure_is_by_analogy": true}, {"formula": "CaAu2", "space_group": "Imma", "share_of_atoms": 0.375, "formation_energy_eV_per_atom": -0.763, "structure_is_from": "the Materials Project"}], "energy_above_that_mixture_meV_per_atom": 26}, "notes_on_the_results": {"notes": ["Another structure of this formula, one built by analogy with a form of Ca₂Au₃Zn, in space group Cm, lies 24 meV per atom below the crystal. That structure has a formation energy of −0.767 eV per atom and 21.9 Å³ per atom, and is listed with 6 atoms in its primitive cell. On its own mesh of k-points, that structure's gap is zero in r²SCAN.", "No lower state came from starting with parallel spins."]}, "run_times": {"relaxation_and_ground_state": ["The learned potential PET-MAD, first guess at the structure, which DFT may not use (12 atoms): 10 s on 4 vCPUs (AMD EPYC).", "Our DFT code, r²SCAN single point, 5 runs (12 atoms): from 19 s (36 k-points, spin-polarised) to 51 s (320 k-points) on 4 vCPUs (Intel Xeon), summing to 2.8 min.", "Our DFT code, r²SCAN relaxation (12 atoms, 189 k-points, 5 steps): 13 s on 16 vCPUs (Intel Xeon).", "Our DFT code, r²SCAN single point with band energies (12 atoms, 189 k-points, bands at 160 k-points): 24 s on 16 vCPUs (Intel Xeon).", "Our DFT code, r²SCAN single point with density of states (12 atoms, 75 k-points, 600-point k-mesh for the density of states): 12 s on 16 vCPUs (Intel Xeon).", "Our DFT code, r²SCAN+SOC single point with density of states (12 atoms, 75 k-points, 600-point k-mesh for the density of states): 44 s on 16 vCPUs (Intel Xeon).", "Together these used 37 vCPU-minutes."]}}